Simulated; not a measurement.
{"series": "Co on Ga's site in different crystals, at a charge of 0, as a scatterer of heat", "what_changes": "the host, in order of its own conductivity", "about": "These values are gathered from the members' own records, and the series may have further members that aren't given here. A pair of members is compared in the methods that have both. The methods disagree on it if two put it in opposite orders, each by more than any stated margin, and it's otherwise too close to tell if one is within that margin. Signs are counted likewise. A percentage is null where the mean size is within the margin. Agreement between methods doesn't show that they're right.", "quantities": [{"quantity": "the thermal resistivity that 1e20 defects per cm³ add at 300 K, in m K/kW", "methods_and_checks": ["Each value is from VASP's force constants in that method, our T-matrix for one defect, and phono3py's Boltzmann equation, with our own sum over the three lowest branches. HSE06 and PBEsol take part of their force constants from r²SCAN, so the three aren't independent. Scattering by free carriers is left out, and for dopants that give them the measured added resistivity is typically four times r²SCAN's. For other impurities r²SCAN's is typically off by a factor of 1.6, either way. Both missed our pass mark of 1.5. Defects nearly always lower the conductivity, so the tally of signs says little here."], "members": [{"member": "β-Ga2O3", "note": "It's at 4i (0.3412, 0, 0.1853).", "r²SCAN": 2.03, "HSE06": 2.08, "PBEsol": 2.49}, {"member": "ordered InGaZnO4", "r²SCAN": 0.757, "HSE06": 0.619, "PBEsol": 0.809}], "agreement": {"all methods": {"on_each_member's_sign": {"agree": 2, "disagree": 0}, "on_each_pair's_order": {"agree": 1, "disagree": 0}}, "HSE06 against r²SCAN": {"on_each_member's_sign": {"agree": 2, "disagree": 0}, "on_each_pair's_order": {"agree": 1, "disagree": 0}, "mean_difference": -0.044, "mean_absolute_difference_as_percent_of_the_mean_size": 6.7, "mean_absolute_difference_in_changes_between_members_as_percent_of_their_mean_size": 14.8}, "PBEsol against r²SCAN": {"on_each_member's_sign": {"agree": 2, "disagree": 0}, "on_each_pair's_order": {"agree": 1, "disagree": 0}, "mean_difference": 0.256, "mean_absolute_difference_as_percent_of_the_mean_size": 18.4, "mean_absolute_difference_in_changes_between_members_as_percent_of_their_mean_size": 32.1}}}, {"quantity": "the fall in the conductivity, as a mean over directions, at 300 K with 1e20 defects per cm³, in per cent", "methods_and_checks": ["Each value is from VASP's force constants in that method, our T-matrix for one defect, and phono3py's Boltzmann equation, with our own sum over the three lowest branches. HSE06 and PBEsol take part of their force constants from r²SCAN, so the three aren't independent. Scattering by free carriers is left out, and for dopants that give them the measured added resistivity is typically four times r²SCAN's. For other impurities r²SCAN's is typically off by a factor of 1.6, either way. Both missed our pass mark of 1.5. Defects nearly always lower the conductivity, so the tally of signs says little here."], "members": [{"member": "β-Ga2O3", "note": "It's at 4i (0.3412, 0, 0.1853).", "r²SCAN": 3.7, "HSE06": 3.3, "PBEsol": 4.1}, {"member": "ordered InGaZnO4", "r²SCAN": 1.8, "HSE06": 1.6, "PBEsol": 1.9}], "agreement": {"margin": 1.0, "all methods": {"on_each_member's_sign": {"agree": 2, "disagree": 0}, "on_each_pair's_order": {"agree": 1, "disagree": 0}}, "HSE06 against r²SCAN": {"on_each_member's_sign": {"agree": 2, "disagree": 0}, "on_each_pair's_order": {"agree": 1, "disagree": 0}, "mean_difference": -0.3, "mean_absolute_difference_as_percent_of_the_mean_size": 10.9, "mean_absolute_difference_in_changes_between_members_as_percent_of_their_mean_size": 10.5}, "PBEsol against r²SCAN": {"on_each_member's_sign": {"agree": 2, "disagree": 0}, "on_each_pair's_order": {"agree": 1, "disagree": 0}, "mean_difference": 0.25, "mean_absolute_difference_as_percent_of_the_mean_size": 9.1, "mean_absolute_difference_in_changes_between_members_as_percent_of_their_mean_size": 15.8}}}, {"quantity": "the guest's mean stiffness against being moved alone, as a change in per cent from that of the atom that it replaces", "methods_and_checks": ["Each value is from VASP's force constants in that method, our T-matrix for one defect, and phono3py's Boltzmann equation, with our own sum over the three lowest branches. HSE06 and PBEsol take part of their force constants from r²SCAN, so the three aren't independent. Scattering by free carriers is left out, and for dopants that give them the measured added resistivity is typically four times r²SCAN's. For other impurities r²SCAN's is typically off by a factor of 1.6, either way. Both missed our pass mark of 1.5."], "members": [{"member": "β-Ga2O3", "note": "It's at 4i (0.3412, 0, 0.1853).", "r²SCAN": 60.0, "HSE06": 71.0, "PBEsol": 77.0}, {"member": "ordered InGaZnO4", "r²SCAN": 4.0, "HSE06": 14.0, "PBEsol": 8.0}], "agreement": {"margin": 2.0, "all methods": {"on_each_member's_sign": {"agree": 2, "disagree": 0}, "on_each_pair's_order": {"agree": 1, "disagree": 0}}, "HSE06 against r²SCAN": {"on_each_member's_sign": {"agree": 2, "disagree": 0}, "on_each_pair's_order": {"agree": 1, "disagree": 0}, "mean_difference": 10.5, "mean_absolute_difference_as_percent_of_the_mean_size": 32.8, "mean_absolute_difference_in_changes_between_members_as_percent_of_their_mean_size": 1.8}, "PBEsol against r²SCAN": {"on_each_member's_sign": {"agree": 2, "disagree": 0}, "on_each_pair's_order": {"agree": 1, "disagree": 0}, "mean_difference": 10.5, "mean_absolute_difference_as_percent_of_the_mean_size": 32.8, "mean_absolute_difference_in_changes_between_members_as_percent_of_their_mean_size": 23.2}}}]}